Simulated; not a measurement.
{"formula": "Y4ZrIn5", "space_group": "P4/mmm", "property": "Bader charges", "method": {"name": "r²SCAN, with Bader's analysis of the density", "program": "our DFT code", "known_error": "In our tests on over 100 crystals, our DFT code's and VASP's mean charges of an element differed by 0.01 e in the median, and by about 0.3 e at most, in perchlorates, where our DFT code's match a calculation with all the electrons."}, "notes": ["Sites are numbered by element in the order of the structure's list, and are given only where an element's atoms differ by 0.05 e or more.", "A Bader charge is not an oxidation state: in a salt it's usually smaller, and in an alloy it also counts how the atoms share the space.", "Our own script averages the atoms' charges, and gives any maximum of the density on a bond between two like atoms of a non-metal or metalloid to those atoms.", "Electrons between the atoms, as in an electride, count as an atom's unless the density has a maximum there."], "caution": "The crystal's structure or ground state is in some doubt; see the notes after the results.", "structure": {"cell": {"a": 3.383, "c": 22.101}, "sites": [["Y", "2g", 0, 0, 0.1944], ["Y", "2g", 0, 0, 0.3981], ["Zr", "1a", 0, 0, 0], ["In", "1d", 0.5, 0.5, 0.5], ["In", "2h", 0.5, 0.5, 0.0926], ["In", "2h", 0.5, 0.5, 0.2965]], "relaxed_in": "r²SCAN", "starting_structure": "a calculated one from the Alexandria database"}, "values": {"mean_charges_e": {"Y": 1.31, "Zr": 0.92, "In": -1.24}, "charges_of_unlike_sites_e": {"In1": -1.31, "In2": -1.12, "In3": -1.31}, "mean_basin_volumes_Å3": {"Y": 18.5, "Zr": 19.6, "In": 31.8}}, "ground_state": {"method": "r²SCAN", "program": "our DFT code", "energy_above_hull_meV_per_atom": 30, "magnetic_order": "antiferromagnetic", "kind_of_order_is_decided_in_this_method": false}, "notes_on_the_results": {"notes": ["The remaining notes are on the crystal's structure and ground state.", "The magnetic order is undecided, since the lowest states are too close to rank with confidence. DFT often gives a metal weak moments that the real one lacks, so this one's may not be real."]}, "run_times": {"this_property": ["Our DFT code, r²SCAN single point with Bader charges (10 atoms, 484 k-points, spin-polarised): 70 s on 16 vCPUs (Intel Xeon)."]}}